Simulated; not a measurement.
{"formula": "RbCuZrSe3", "space_group": "Cmcm", "property": "relaxed structure and ground state", "method": {"name": "PBEsol", "program": "dft", "in_general": "The crystal is relaxed with density functional theory in a plane-wave PAW code, using PBEsol, a GGA functional, with spin. DFT starts from a learned potential's guess (PET-MAD or PET-OMat) where that lies near the starting structure, and from the starting structure too where the guess goes far. A few collinear magnetic orders are tried wherever a moment survives, and the relaxation keeps the starting symmetry unless such an order lowers it. All this is at 0 K, for perfectly ordered crystals, without zero-point energy, spin–orbit coupling, a Hubbard U or long-range dispersion forces."}, "structure": {"cell": {"a": 3.853, "b": 15.181, "c": 10.08}, "sites": [["Rb", "4c", 0, 0.2525, 0.25], ["Cu", "4c", 0, 0.5315, 0.25], ["Zr", "4a", 0, 0, 0], ["Se", "4c", 0, 0.9351, 0.25], ["Se", "8f", 0, 0.3807, 0.5533]], "relaxed_in": "PBEsol", "starting_structure": "a calculated one from the Alexandria database", "before_relaxation": {"space_group": "Cmcm", "cell": {"a": 3.933, "b": 15.591, "c": 10.269}, "sites": [["Rb", "4c", 0, 0.2526, 0.25], ["Cu", "4c", 0, 0.5312, 0.25], ["Zr", "4a", 0, 0, 0], ["Se", "4c", 0, 0.9361, 0.25], ["Se", "8f", 0, 0.3829, 0.5531]]}}, "values": {"volume_Å3_per_atom": 24.57, "density_g_per_cm3": 5.37, "formation_energy_eV_per_atom": -1.141, "band_gap_eV": 0.15, "least_direct_gap_eV": 0.15, "magnetic_order": "none"}, "notes_on_the_results": {"notes": ["Relaxed RbCuZrSe₃: space group Cmcm, 12 atoms in the primitive cell, 24.57 Å³ per atom, 5.37 g/cm³", "Neighbours: Rb has 8 Se (2 at 3.38, 4 at 3.43 and 2 at 3.62 Å). Cu has 4 Se (2 at 2.39 and 2 at 2.42 Å) and 4 Zr at 3.21 Å [CuSe₄ tetrahedron, angles 106 to 112°]. Zr has 6 Se (4 at 2.70 and 2 at 2.71 Å) and 4 Cu at 3.21 Å [ZrSe₆ octahedron, angles 87 to 93°]. Se1 has 2 Cu at 2.42 Å (106° apart), 2 Zr at 2.71 Å and 2 Rb at 3.38 Å. Se2 has 1 Cu at 2.39 Å, 2 Zr at 2.70 Å and 3 Rb (2 at 3.43 and 1 at 3.62 Å). The shortest Rb–Rb distance is 3.85 Å, Cu–Cu 3.85 Å, Zr–Zr 3.85 Å and Rb–Cu 3.87 Å.", "Formation energy: −1.141 eV per atom, from bcc Rb (space group Im-3m), fcc Cu (space group Fm-3m), hcp Zr (space group P6_3/mmc) and trigonal Se (space group P3_121).", "Magnetism: no moments survive from a start with parallel spins.", "Band gap (PBEsol): 0.15 eV, direct, at Γ."]}, "run_times": {"this_calculation": ["The learned potential PET-MAD, first guess at the structure, which DFT may not use (12 atoms): 10 s on 4 vCPUs (Intel Xeon).", "PBEsol single point, 5 runs (12 atoms): from 8 s (40 k-points, light settings) to 14 s (144 k-points) on 4 vCPUs, summing to 59 s.", "PBEsol relaxation (12 atoms, 81 k-points, 6 steps): 28 s on 4 vCPUs (Intel Xeon).", "PBEsol single point with band energies (12 atoms, 80 k-points, bands at 99 k-points): 10 s on 16 vCPUs (AMD EPYC).", "PBEsol single point with band energies (12 atoms, 80 k-points, bands at 8 k-points): 12 s on 4 vCPUs (Intel Xeon).", "Together these used 9.9 vCPU-minutes."]}}